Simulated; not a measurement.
{"formula": "Ca5MnP4", "space_group": "Cm", "property": "refractive index and optical absorption", "method": {"name": "r²SCAN by independent particles, moved to HSE06's gap, without excitons, local fields, phonons or spin–orbit coupling", "program": "dft", "known_error": "We have no test on magnets, and in our tests on 54 other crystals with direct gaps over 1.2 eV, it missed the refractive index measured below the gap by 3% on average."}, "notes": ["In a magnet one shift for all transitions is crude, and those within an ion's own shell, which colour many such crystals, are missing.", "The onsets share the error of HSE06's gap. We have no test on such magnets, and in our tests on 44 magnetic insulators of 3d metals HSE06 missed the measured gap by 0.7 eV on average.", "The remaining notes are on the crystal's structure and ground state.", "r²SCAN can choose the wrong magnetic order, or give one to a crystal that really has none."], "caution": "Some of these results are doubtful; see the notes after them.", "values": {"refractive_index_at_long_wavelengths": 2.78, "electronic_permittivity": 7.74, "refractive_index_at_589_nm": 3.41, "refractive_index_at_589_nm_by_polarisation": {"along c": 3.32, "at 14° from b": 3.43, "at 14° from a": 3.48}, "birefringence_at_long_wavelengths": 0.055, "birefringence_at_589_nm": 0.154, "abbe_number": null, "onset_of_direct_absorption_at_1_per_μm_eV": 2.02, "onset_above_band_gap_eV": 0.01, "onset_of_direct_absorption_at_10_per_μm_eV": 2.43, "direct_absorption_at_589_nm_per_μm": 3.2, "efficiency_of_an_ideal_solar_cell_0.5_μm_thick_by_direct_absorption_percent": 22.1}, "structure": {"cell": {"a": 16.549, "b": 4.073, "c": 7.19, "beta": 91.89}, "sites": [["Ca", "2a", 0, 0, 0], ["Ca", "2a", 0.0644, 0, 0.4855], ["Ca", "2a", 0.2062, 0, 0.943], ["Ca", "2a", 0.387, 0, 0.6375], ["Ca", "2a", 0.8401, 0, 0.2471], ["Mn", "2a", 0.7167, 0, 0.5913], ["P", "2a", 0.2317, 0, 0.3942], ["P", "2a", 0.467, 0, 0.2864], ["P", "2a", 0.5892, 0, 0.7851], ["P", "2a", 0.8244, 0, 0.8499]], "relaxed_in": "r²SCAN", "starting_structure": "a calculated one from the Open Quantum Materials Database"}, "ground_state": {"method": "r²SCAN", "program": "dft", "energy_above_hull_meV_per_atom": 39, "magnetic_order": "antiferromagnetic"}, "notes_on_the_results": {"notes": ["Every transition is moved up by 0.44 eV, which makes the least direct gap 2.02 eV, as in HSE06. That is also its band gap, to within 0.02 eV.", "The transition across r²SCAN's least direct gap is weak: its Kane energy 2|p|²/m is 0.86 eV, as a mean over polarisations. The first transition at that point whose mean Kane energy is 1 eV or more lies 1.16 eV higher.", "Some polarisation reaches 1 per μm at 2.02 eV, and at 2.16 eV all of them do, a spread of 0.14 eV. The first polarisation lies along b and the last at 15° from c, 89° apart.", "Up to 9 eV, the mean ε₂, smoothed by 0.1 eV, has a peak of 10 at 3.4 eV.", "Light of 589 nm lies above the direct gap, so the index there is the real part of a complex one, which we haven't tested and which can change fast with the wavelength. The mean index rises by 0.5496 from 656 to 486 nm, for an Abbe number of 4.4, which doesn't count, since the crystal absorbs at or near those wavelengths.", "Sunlight (AM1.5G) offers 14.4 mA/cm² above the band gap of 2.01 eV, of which a film 500 nm thick on a mirror, with no reflection at its front, absorbs 14.0. With only the radiative loss of a perfect absorber with that gap, a film's efficiency would be 22.1%.", "The remaining notes are on the crystal's structure and ground state.", "Without a U, the gap in r²SCAN of a compound with moments on an open d shell can be several times too narrow."]}, "run_times": {"this_property": ["HSE06 single point with band energies (20 atoms, 18 k-points, bands at 7 k-points, spin-polarised): 66 s on 16 vCPUs (AMD EPYC).", "HSE06 single point (20 atoms, 18 k-points, spin-polarised): 32 s on 16 vCPUs (AMD EPYC).", "r²SCAN single point with independent-particle optics (20 atoms, 90 k-points, 234 bands, k·p interpolation between the k-points, spin-polarised): 3.8 min on 16 vCPUs (AMD EPYC).", "r²SCAN single point with independent-particle optics (20 atoms, 90 k-points, 1 k-point for the optics, 95 empty bands, spin-polarised): 1.8 min on 16 vCPUs (AMD EPYC).", "Together these used 1.9 vCPU-hours."]}}